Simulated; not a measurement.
{"formula": "Hf5Fe4Zn", "space_group": "P4/mmm", "property": "magnetocrystalline anisotropy and orbital moments", "method": {"name": "r²SCAN with spin–orbit coupling, in the projected form, by second variation, summed by tetrahedra", "program": "dft", "known_error": "On 20 ferromagnetic metals in our tests, given their measured structures and orders, it had the measured easy direction for 16 and the anisotropy constant within a factor of two for 10, but another order can reverse its sign. r²SCAN has no unique form for spins that can tilt. On 60 random magnets with small cells, in the DFT code but with smearing, older PAW data and coarser k-meshes, the spin–orbit part in its multicollinear form, which we trust less, differed from the projected form's by a median of 21%, and had the other sign for 6. In the projected form, second variation came within 10% of self-consistent runs for 56 of the 58 of those that had both."}, "notes": ["With so heavy an element, second variation can be a third off a self-consistent result.", "The anisotropy is for 0 K, and includes the dipolar energy. We haven't tested the orbital moments against measurements.", "The remaining notes are on the crystal's structure and ground state.", "r²SCAN puts the magnetic metals Cr, Fe and Co too low in energy beside many of their compounds, so one that has been made can seem unstable, most of all where that element is among its competing phases.", "r²SCAN can give a metal moments that are too large, or that the real one lacks, and can choose the wrong order."], "structure": {"cell": {"a": 3.173, "c": 15.88}, "sites": [["Hf", "1a", 0, 0, 0], ["Hf", "2g", 0, 0, 0.1948], ["Hf", "2g", 0, 0, 0.3893], ["Fe", "2h", 0.5, 0.5, 0.098], ["Fe", "2h", 0.5, 0.5, 0.2959], ["Zn", "1d", 0.5, 0.5, 0.5]], "relaxed_in": "r²SCAN", "starting_structure": "a calculated one from the Alexandria database"}, "values": {"anisotropy_constant_MJ_per_m3": 1.77, "anisotropy_energy_meV_per_magnetic_atom": 0.44, "easy_axis": "c", "direction_is_clear_of_the_k_point_error": true, "orbital_moments_μB": {"spins along c": {"Hf3": -0.02, "Fe1": 0.011, "Fe2": 0.022}, "spins along a": {"Hf3": -0.017, "Fe1": 0.005, "Fe2": 0.015}}}, "ground_state": {"method": "r²SCAN", "program": "dft", "energy_above_hull_meV_per_atom": 59, "magnetic_order": "antiferromagnetic"}, "notes_on_the_results": {"notes": ["In the calculated order, spins are opposed in all of the Fe1–Fe1 pairs at 3.11 Å and in all of the Fe1–Fe2 pairs at 3.14 Å. An element's sites are numbered as they come in the structure. The real crystal's pattern can be another.", "Spin–orbit coupling is added to the collinear state by second variation. In r²SCAN the spin moments within atomic spheres are Hf3 ±0.17, Fe1 ±1.15, Fe2 ±1.33 μB.", "The easy axis is c. Spins at right angles to it, along a, cost 0.44 meV per magnetic atom more, so K = 1.77 MJ/m³, to within about 0.11 from the k-points and how they are summed.", "In meV per magnetic atom, the energy along a less that along c is made of +0.43 from spin–orbit coupling in second variation with smearing, +0.02 from removing the smearing and −0.01 from the dipolar fields between the atoms (without a sample's shape). Half the change in each element's spin–orbit energy is Hf +0.35, Fe +0.05, Zn −0.01. That splits what two elements cause together equally between them, and would add up to the first part if second order were exact.", "Orbital moments are means over a site's atoms, projected on orthogonalised (Löwdin) atomic orbitals, in second variation, and positive where parallel to the atom's spin.", "The dipolar part is summed over the spin density of the run without spin–orbit coupling. It leaves out each atom's field on itself, taking an atom to be all the points that lie nearest to it.", "In its projected form, r²SCAN sees the spin density only along the direction that is being tested, so a tilt of the spins away from that direction has no exchange field.", "The finest k-mesh has 7,776 points. The directions' energies are summed on it by tetrahedra, which have no smearing but converge more slowly with the k-mesh. The density, the spin and orbital moments and the elements' shares have a Gaussian smearing of 0.1 eV. The PAW data and the cutoff, of 561 eV, are the defaults of the DFT code."]}, "run_times": {"this_property": ["r²SCAN single point (10 atoms, 288 k-points, spin-polarised): 40 s on 8 vCPUs (Intel Xeon).", "NumPy and SciPy, dipolar sum over the spin density: 4 s on 8 vCPUs (Intel Xeon).", "r²SCAN single point with force-theorem magnetic anisotropy, continued from the converged state, 2 runs (10 atoms, 288 k-points, spin-polarised): 4.5 min (2,304-point k-mesh for the non-self-consistent bands) and 11 min (7,776-point k-mesh for the non-self-consistent bands) on 8 vCPUs (Intel Xeon).", "Together these used 2.2 vCPU-hours."]}}